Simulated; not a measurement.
{"formula": "Sr4FeOsO8", "space_group": "Cmmm", "property": "orbital make-up of the electronic states", "method": {"name": "r²SCAN+U (U = 2.5 eV on Fe), with Löwdin's projections of the states", "program": "our DFT code", "known_error": "In our tests on eleven compounds of Cr to Ni, VASP's U, which acts on other orbitals than our DFT code's, gave the d states 1 to 9 points more of the valence edge, in one made the lowest empty state another band's, and moved the d states' centre up by up to 0.4 eV and the anion's p down by up to 0.6 in the five where those were compared, while another choice of orbitals often changes a share by 10 to 60% of itself."}, "notes": ["Our DFT code projects the states on free atoms' orbitals, made orthogonal by Löwdin's method, and our own script averages over energy, so counts and shares are approximate.", "A shell's centre is the mean energy of the middle 80% of its filled states, over all its element's atoms, and its marks are the means around their 10% and 90% points. Its count includes its share of the bonds, so a formally empty shell has one too.", "What a shell has below the lowest energy that is counted, as in the 2s bands of N, O and F, is left out, so its count can be short.", "Energies are from the valence-band top, and states are counted down to −12 eV. A shell may have gaps between its marks, so its centre is a mean and needn't be a level. Weight in a distant band can pull a mark far out, and the centre too.", "The U lowers the filled states of the shell that it acts on and raises the empty ones, so these figures depend on its size.", "The shares of the highest filled and the lowest empty state are means over any states that are degenerate with them. Those within 0.3 eV can differ, since a flatter band nearby can outweigh that state.", "The rest of the states lies in shells that aren't named, such as most elements' outer s, or in no orbital, as between the atoms. Most metals' empty p shells aren't projected on, so their neighbours' counts and shares take in part of that weight.", "The empty d shell of Sr is projected on for the shares, and not for the counts.", "The d shell of Sr is wide enough to take in part of the neighbours' states, so its weight in the filled states can be too high.", "These states are calculated without spin–orbit coupling, which would split Os 5d.", "The remaining notes are on the crystal's structure and ground state.", "With spin–orbit coupling a gap in r²SCAN+U is usually too narrow, so it needn't be nearer the real one than the gap without.", "The magnetic orders were compared without spin–orbit coupling, which is strong on Os, and can change which is lowest.", "r²SCAN+U can choose the wrong magnetic order, or give one to a crystal that really has none."], "caution": "The crystal's structure or ground state is in some doubt; see the notes after the results.", "values": {"filled_shells": {"Fe 3d": {"electrons_per_atom": 5.7, "centre_eV": -6.2, "lower_mark_eV": -7.9, "upper_mark_eV": -2.3}, "Os 5d": {"electrons_per_atom": 5.3, "centre_eV": -4.56, "lower_mark_eV": -7.0, "upper_mark_eV": -0.3}, "O 2p": {"electrons_per_atom": 5.2, "centre_eV": -3.17, "lower_mark_eV": -6.2, "upper_mark_eV": -1.4}}, "shares_within_0.3_eV_of_the_valence_band_top_percent": {"O 2p": 48, "Os 5d": 45, "Sr 4d": 4, "Fe 3d": 1, "the rest": 2}, "shares_within_0.3_eV_of_the_conduction_band_bottom_percent": {"Os 5d": 51, "O 2p": 25, "Fe 3d": 17, "Sr 4d": 4, "the rest": 2}, "shares_of_the_highest_filled_state_percent": {"O 2p": 48, "Os 5d": 47, "Sr 4d": 3, "the rest": 2}, "shares_of_the_lowest_empty_state_percent": {"Os 5d": 51, "O 2p": 22, "Fe 3d": 21, "Sr 4d": 4, "the rest": 3}}, "structure": {"cell": {"a": 5.553, "b": 12.575, "c": 5.554}, "sites": [["Sr", "4i", 0, 0.354, 0], ["Sr", "4j", 0, 0.1443, 0.5], ["Fe", "2a", 0, 0, 0], ["Os", "2c", 0.5, 0, 0.5], ["O", "4i", 0, 0.1615, 0], ["O", "4j", 0, 0.3411, 0.5], ["O", "8o", 0.2526, 0, 0.2549]], "relaxed_in": "r²SCAN+U (U = 2.5 eV on Fe)", "starting_structure": "a guess, made by putting other elements into another crystal's structure, and relaxing or resizing it with learned potentials"}, "ground_state": {"method": "r²SCAN+U", "program": "our DFT code", "energy_above_hull_meV_per_atom": 0, "magnetic_order": "antiferromagnetic"}, "notes_on_the_results": {"notes": ["The remaining notes are on the crystal's structure and ground state.", "In its magnetic order, a distortion shifts atoms by up to 0.03 Å, which is averaged out in the structure that is given.", "The crystal has moments on Os, which has no U, and in our tests on such compounds the gap in r²SCAN+U was typically a third of HSE06's."]}, "run_times": {"this_property": ["Our DFT code, r²SCAN+U single point with density of states, 2 runs (28 atoms, 60 k-points, 540-point k-mesh for the density of states, spin-polarised): 4.1 to 8.5 min each on 16 vCPUs (Intel Xeon).", "Of these, the runs added for the analysis of the shells (methods run: r²SCAN+U) used 66 vCPU-minutes.", "Of these, the runs added for the analysis of the band edges (methods run: r²SCAN+U) used 2.3 vCPU-hours.", "A calculation may also rest on runs that weren't added for it."]}}